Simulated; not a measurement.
{"material": "amorphous SiO₂/largely crystalline HfO₂ with an oxide layer of 50% Ba and 50% In, at 3.6×10¹⁴ cations/cm²", "family": "thinner and thicker dipole layers between amorphous silica and largely crystalline hafnia", "design": {"dopant": "Ba", "codopant": "In", "share": 50, "cations": 4}, "added_cations_1e14_per_cm2": {"Ba": 1.81, "In": 1.81}, "method": "Learned potentials made this structure. NEP89 quenched the two films, and PET-MAD relaxed them, and then, with every mass set to 25 u, melted the middle of the stack at 5000 K, held it at 3200 K for 4.5 ps, cooled it to 1400 K in 9 ps and then to 100 K, and relaxed it. r²SCAN at 500 eV (PAW, Γ point, dipole correction) then relaxed it for up to 12 steps, towards 0.12 eV/Å. Atoms tagged 0 stayed where the potentials put them, and those tagged 2 moved as one body. The undoped stacks' and crystalline oxides' values were calculated beforehand in the DFT code, with the same PAW files. A threshold shift is the vacuum step of a blank, which is the same stack with a layer of HfO₂, less this stack's. The blank's layer has as many cations as this one. What HSE06 adds to the blank is taken from a blank with eight. No cell was tested for whether bonds still join the silica to the hafnia.", "check_against_measurements": "At this dose the method failed its check. With La, Al and Y, mean shifts from the blank were 0.165 V off, where predicting no shift gives 0.166, though the three came out in the measured order. From the stack with no layer, which wasn't the check's zero, they were 0.05 V off. The measured values were interpolated or scaled from other doses, and the other elements and quantities are unchecked at this one. No measured shift was compared for Ba. No measured shift was compared for In.", "limits": "There is no silicon channel, gate metal or fixed charge, and the layer was put at the interface by hand. The potentials have no explicit long-range electrostatics. PET-MAD's energies favour large dipoles more than r²SCAN's do, so it probably exaggerates differences between layers. The slab's free faces can set its gap. The melt's height is fixed by an assumed volume for each oxide, which the added thickness mostly repeats.", "note": "This is one small glass. Its step scatters from glass to glass by 0.6 to 1.2 V, depending on the layer, so only the mean of many is a prediction. A state's shares are as the DFT code divides it among the atoms, and another division would give other shares.", "zero_of_the_shifts": "The blank only adds HfO₂ to HfO₂, which should shift nothing, yet its vacuum step lies 0.21 ± 0.05 V from that of the stack with no layer, for an unknown cause. So the zero of these shifts is unsure by about that much, and those from the blank were mostly more negative than the measured ones.", "threshold_shift_of_all_cells_V": {"mean": -0.468, "standard_error": 0.082, "cells": 128, "mean_from_the_stack_with_no_layer": -0.255}, "r2SCAN": {"vacuum_step_hafnia_less_silica_eV": -2.764, "slab_gap_eV": 3.601, "highest_filled_state_shares": {"O": 0.96, "Si": 0.02, "Hf": 0.0, "In": 0.01, "Ba": 0.01}, "lowest_empty_state_shares": {"O": 0.4, "Si": 0.0, "Hf": 0.6, "In": 0.0, "Ba": 0.0}, "threshold_shift_V": 0.448, "largest_force_left_eV_per_angstrom": 0.083, "dopants": {"Ba": {"effective_coordination_number": 6.78, "oxygen_bond_angstrom": 2.785, "share_of_its_oxygens_on_Si": 0.86, "share_of_its_oxygens_on_Hf": 0.5}, "In": {"effective_coordination_number": 4.17, "oxygen_bond_angstrom": 2.097, "share_of_its_oxygens_on_Si": 0.89, "share_of_its_oxygens_on_Hf": 0.44}}, "Si_O_Si_bridges": 40, "oxygens_on_one_Si": 17, "O_O_bonds": 0}, "structure_from_the_learned_potentials": {"cell_angstrom": [10.5, 10.5, 28.0], "elements": "O O Si O Si O O O O O Si Si O O O O O O O Si O O Si O O O O O Si O O O O Si O Si O Si O O Si O O O Si O O O Si O Si Si Si Si Si O O O O O O O O O Si Si Si Si O Si O Si Hf O O O Hf Hf O O O O O O Hf Hf O O O O O O O O O O O O O O O Hf Hf O O Hf Hf O O Hf Hf O O O Hf O O Hf Hf Hf O Hf O O O O O Hf O O Hf Hf O Hf O O O O Hf Hf O O Hf Hf O In O O Ba O In Ba O", "tags": "000100110111100000111011001101010000010101100100101111111100111110000000112212212121222121111221222222112111122221221122112121122211211112121112111111111", "positions_angstrom": [[3.497, 2.172, 6.298], [4.709, 10.22, 8.625], [0.591, 2.062, 8.66], [7.415, 2.569, 9.248], [2.102, 1.363, 6.308], [1.678, 7.81, 5.2], [0.832, 2.252, 10.244], [4.319, 5.152, 12.742], [9.574, 1.588, 8.316], [5.847, 0.871, 10.738], [7.023, 4.032, 9.724], [9.624, 4.862, 11.455], [5.771, 4.077, 10.768], [1.025, 2.388, 5.643], [9.637, 4.157, 6.391], [4.038, 8.484, 5.852], [7.383, 0.137, 8.267], [5.687, 0.768, 6.458], [5.039, 8.403, 10.609], [4.327, 4.663, 11.17], [10.353, 6.054, 10.321], [10.448, 8.305, 8.933], [4.652, 0.973, 9.67], [8.355, 4.659, 10.381], [1.365, 6.654, 7.581], [8.922, 6.267, 8.012], [8.195, 7.493, 10.306], [2.393, 7.956, 9.862], [2.509, 8.99, 5.958], [7.774, 1.38, 15.467], [2.26, 10.498, 5.433], [3.275, 0.719, 10.567], [4.19, 7.248, 8.229], [8.236, 1.189, 9.135], [9.948, 6.637, 5.665], [6.011, 10.142, 7.599], [7.526, 5.428, 5.971], [4.014, 7.513, 9.809], [5.747, 3.474, 6.373], [2.049, 9.706, 12.694], [4.978, 2.168, 6.913], [7.718, 8.686, 12.592], [0.796, 4.391, 11.77], [4.911, 2.234, 8.556], [9.001, 5.64, 6.52], [4.216, 7.84, 13.115], [5.216, 6.1, 6.333], [1.629, 1.094, 7.857], [1.681, 3.076, 11.373], [0.963, 3.523, 8.02], [5.13, 6.494, 13.229], [9.447, 7.011, 9.351], [2.827, 0.531, 12.15], [1.665, 7.162, 16.476], [7.89, 7.231, 11.898], [3.916, 6.009, 10.408], [6.492, 6.454, 12.3], [3.158, 3.584, 10.916], [6.573, 4.87, 8.426], [2.074, 9.091, 7.511], [9.116, 3.638, 12.51], [2.934, 6.123, 16.976], [8.653, 0.634, 10.583], [1.986, 1.912, 12.494], [6.404, 1.317, 14.501], [6.244, 4.941, 6.819], [4.938, 7.596, 6.861], [1.471, 7.997, 8.506], [6.199, 8.6, 7.133], [1.042, 6.544, 5.982], [1.518, 5.007, 5.698], [0.704, 3.779, 6.418], [9.992, 9.362, 18.557], [9.432, 2.311, 18.185], [6.334, 6.543, 20.985], [9.834, 4.02, 20.795], [6.317, 4.228, 18.599], [8.084, 5.428, 21.277], [8.08, 9.307, 22.73], [8.126, 10.263, 19.097], [6.334, 4.019, 20.793], [8.031, 5.09, 19.198], [2.834, 6.542, 20.986], [8.619, 7.708, 15.06], [4.583, 5.429, 21.277], [1.082, 0.18, 21.262], [8.087, 6.868, 22.797], [1.469, 8.281, 17.676], [9.833, 1.3, 20.977], [9.433, 7.539, 18.457], [4.719, 8.525, 15.695], [6.821, 2.2, 13.237], [4.641, 5.292, 19.187], [4.581, 9.308, 22.734], [4.584, 6.867, 22.8], [1.025, 4.948, 19.011], [6.331, 9.271, 20.781], [4.582, 4.054, 22.746], [9.834, 6.545, 20.975], [4.581, 1.612, 22.791], [9.834, 9.274, 20.779], [6.334, 8.018, 22.367], [5.065, 6.84, 16.664], [4.431, 8.087, 18.375], [2.834, 9.269, 20.78], [6.185, 9.088, 18.643], [9.701, 4.177, 18.541], [5.893, 4.985, 16.893], [2.064, 7.91, 15.08], [1.082, 5.428, 21.275], [9.834, 8.016, 22.362], [1.084, 4.054, 22.747], [1.083, 1.612, 22.793], [3.559, 2.938, 17.839], [2.834, 8.017, 22.368], [2.832, 1.295, 20.975], [6.853, 7.536, 17.479], [4.654, 1.322, 17.249], [9.833, 2.761, 22.375], [6.333, 2.761, 22.373], [6.282, 10.415, 17.195], [8.373, 9.648, 14.659], [8.082, 4.054, 22.749], [8.825, 4.766, 16.81], [2.832, 4.018, 20.792], [9.218, 9.982, 16.74], [0.302, 6.37, 16.316], [4.582, 0.179, 21.261], [1.078, 6.867, 22.797], [6.333, 1.295, 20.979], [8.024, 1.1, 17.436], [2.882, 9.49, 18.528], [8.083, 1.612, 22.795], [8.828, 6.774, 16.763], [1.135, 10.415, 19.142], [6.449, 2.336, 18.075], [6.463, 10.221, 14.117], [1.082, 9.307, 22.733], [2.923, 4.617, 18.495], [8.083, 0.182, 21.262], [5.152, 1.801, 15.385], [5.563, 6.239, 14.746], [3.489, 9.215, 14.41], [2.833, 2.761, 22.371], [3.198, 0.015, 16.826], [5.886, 9.739, 11.961], [9.487, 0.179, 13.54], [4.596, 0.102, 19.122], [7.518, 4.46, 14.376], [9.086, 6.203, 12.46], [8.724, 1.648, 12.31], [1.316, 7.274, 12.298], [4.181, 0.268, 13.089]]}, "structure_after_r2SCAN": {"cell_angstrom": [10.5, 10.5, 28.0], "elements": "O O Si O Si O O O O O Si Si O O O O O O O Si O O Si O O O O O Si O O O O Si O Si O Si O O Si O O O Si O O O Si O Si Si Si Si Si O O O O O O O O O Si Si Si Si O Si O Si Hf O O O Hf Hf O O O O O O Hf Hf O O O O O O O O O O O O O O O Hf Hf O O Hf Hf O O Hf Hf O O O Hf O O Hf Hf Hf O Hf O O O O O Hf O O Hf Hf O Hf O O O O Hf Hf O O Hf Hf O In O O Ba O In Ba O", "tags": "000100110111100000111011001101010000010101100100101111111100111110000000112212212121222121111221222222112111122221221122112121122211211112121112111111111", "positions_angstrom": [[3.497, 2.172, 6.298], [4.709, 10.22, 8.625], [0.591, 2.062, 8.66], [7.435, 2.574, 9.268], [2.102, 1.363, 6.308], [1.678, 7.81, 5.2], [0.826, 2.265, 10.251], [4.354, 5.161, 12.725], [9.574, 1.588, 8.316], [5.852, 0.902, 10.704], [7.04, 4.04, 9.722], [9.68, 4.883, 11.41], [5.786, 4.089, 10.759], [1.025, 2.388, 5.643], [9.637, 4.157, 6.391], [4.038, 8.484, 5.852], [7.383, 0.137, 8.267], [5.687, 0.768, 6.458], [5.067, 8.412, 10.583], [4.345, 4.675, 11.149], [10.375, 6.056, 10.285], [10.448, 8.305, 8.933], [4.648, 0.984, 9.651], [8.37, 4.664, 10.384], [1.365, 6.654, 7.581], [8.922, 6.267, 8.012], [8.215, 7.505, 10.273], [2.404, 7.971, 9.857], [2.509, 8.99, 5.958], [7.902, 1.44, 15.285], [2.26, 10.498, 5.433], [3.27, 0.757, 10.545], [4.19, 7.248, 8.229], [8.236, 1.189, 9.135], [9.948, 6.637, 5.665], [6.011, 10.142, 7.599], [7.526, 5.428, 5.971], [4.024, 7.526, 9.8], [5.747, 3.474, 6.373], [2.074, 9.752, 12.672], [4.978, 2.168, 6.913], [7.776, 8.673, 12.567], [0.864, 4.442, 11.727], [4.911, 2.234, 8.556], [9.001, 5.64, 6.52], [4.243, 7.86, 13.051], [5.216, 6.1, 6.333], [1.629, 1.094, 7.857], [1.714, 3.105, 11.348], [0.963, 3.523, 8.02], [5.164, 6.526, 13.147], [9.462, 7.017, 9.328], [2.85, 0.573, 12.128], [1.78, 7.184, 16.363], [7.929, 7.226, 11.852], [3.916, 6.032, 10.418], [6.513, 6.472, 12.205], [3.19, 3.589, 10.874], [6.573, 4.87, 8.426], [2.074, 9.091, 7.511], [9.234, 3.64, 12.465], [3.07, 6.175, 16.84], [8.645, 0.572, 10.562], [2.019, 1.959, 12.485], [6.523, 1.375, 14.326], [6.244, 4.941, 6.819], [4.938, 7.596, 6.861], [1.471, 7.997, 8.506], [6.199, 8.6, 7.133], [1.042, 6.544, 5.982], [1.518, 5.007, 5.698], [0.704, 3.779, 6.418], [10.141, 9.424, 18.366], [9.584, 2.364, 18.014], [6.482, 6.618, 20.793], [9.982, 4.095, 20.604], [6.468, 4.268, 18.423], [8.231, 5.503, 21.086], [8.227, 9.382, 22.539], [8.256, 10.342, 18.916], [6.481, 4.094, 20.602], [8.183, 5.144, 19.007], [2.981, 6.617, 20.795], [8.788, 7.741, 14.958], [4.731, 5.504, 21.085], [1.23, 0.255, 21.071], [8.234, 6.943, 22.606], [1.608, 8.329, 17.544], [9.98, 1.374, 20.785], [9.561, 7.615, 18.296], [4.817, 8.566, 15.599], [6.933, 2.235, 13.055], [4.791, 5.36, 18.995], [4.728, 9.383, 22.543], [4.731, 6.942, 22.608], [1.178, 5.0, 18.845], [6.478, 9.346, 20.59], [4.729, 4.129, 22.554], [9.981, 6.62, 20.784], [4.729, 1.687, 22.6], [9.981, 9.349, 20.588], [6.482, 8.092, 22.176], [5.184, 6.892, 16.548], [4.566, 8.171, 18.253], [2.981, 9.344, 20.589], [6.33, 9.174, 18.455], [9.863, 4.225, 18.339], [6.093, 5.052, 16.735], [2.124, 7.943, 14.971], [1.23, 5.503, 21.084], [9.981, 8.091, 22.17], [1.232, 4.129, 22.556], [1.23, 1.686, 22.602], [3.725, 2.996, 17.682], [2.981, 8.092, 22.176], [2.98, 1.37, 20.784], [6.98, 7.61, 17.334], [4.804, 1.393, 17.058], [9.981, 2.836, 22.183], [6.48, 2.836, 22.182], [6.427, 10.478, 16.992], [8.464, 9.664, 14.51], [8.229, 4.129, 22.558], [8.954, 4.771, 16.634], [2.979, 4.093, 20.6], [9.367, 10.06, 16.577], [0.43, 6.366, 16.258], [4.729, 0.254, 21.07], [1.226, 6.942, 22.606], [6.48, 1.37, 20.787], [8.179, 1.166, 17.243], [3.025, 9.569, 18.338], [8.23, 1.687, 22.604], [8.939, 6.79, 16.634], [1.285, 10.496, 18.96], [6.597, 2.387, 17.881], [6.548, 10.274, 13.986], [1.229, 9.382, 22.542], [3.07, 4.658, 18.338], [8.23, 0.257, 21.07], [5.303, 1.916, 15.223], [5.662, 6.308, 14.648], [3.556, 9.27, 14.34], [2.98, 2.836, 22.18], [3.34, 0.078, 16.622], [5.976, 9.76, 11.871], [9.616, 0.171, 13.431], [4.733, 0.198, 18.931], [7.574, 4.476, 14.253], [9.113, 6.2, 12.425], [8.865, 1.665, 12.216], [1.376, 7.287, 12.267], [4.215, 0.313, 13.048]]}, "run_times": ["melt and quench of 2 cells with the learned potential PET-MAD, 64 runs (153 atoms): 2,117 to 4,718 s each on 4 vCPUs (AMD EPYC, Intel Xeon).", "r²SCAN relaxation, 128 runs (153 atoms): 93 to 873 s each on 16 vCPUs (AMD EPYC, Intel Xeon).", "HSE06 single point, 4 runs (153 atoms): 339 to 853 s each on 16 vCPUs (AMD EPYC, Intel Xeon)."]}